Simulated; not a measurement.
{"formula": "SrMgZnGe2", "space_group": "I-4m2", "property": "relaxed structure and formation energy", "method": {"name": "r²SCAN", "program": "dft", "known_error": "On alloys and other crystals with few anions or none in our tests, it missed measured formation enthalpies by 0.05 eV per atom and volumes by 1.5% on average. Its competing phases and elements may have used any of our builds. Put on one zero, their energies agreed within 0.13 meV per atom in nine of ten, but about one magnetic run in fifty ended in another state."}, "notes": ["A learned potential took the relaxation's first steps, and DFT finished it. No distortion of lower symmetry was looked for, except any that an order of spins or orbitals brings, so the crystal may be unstable against one.", "The hull is built from a list of measured and predicted phases of these elements, in the same method. Most of those were relaxed by a learned potential and then loosely by DFT, which in a few left the potential's cell as it was.", "The states at the Fermi level are averaged over about 0.1 eV.", "Our list of phases has no other structure of this formula, so none was compared."], "values": {"formation_energy_eV_per_atom": -0.472, "energy_above_hull_meV_per_atom": 16, "cohesive_energy_eV_per_atom": 3.02, "band_gap_eV": 0.0, "states_at_fermi_level_per_eV_per_atom": 0.23, "unenhanced_sommerfeld_coefficient_mJ_per_K2_per_mol_of_atoms": 0.54, "density_g_per_cm3": 4.94, "volume_Å3_per_atom": 21.69, "magnetic_order": "none", "dimensions_of_bonding": 3, "is_polar": false, "nearest_neighbours_Å": {"Ge–Ge": 2.56, "Mg–Ge": 2.67, "Zn–Ge": 2.67, "Sr–Ge": 3.38}, "neighbours": {"Sr": "8 Ge at 3.38 Å, 4 Mg at 3.55 Å and 4 Zn at 3.55 Å", "Mg": "4 Ge at 2.67 Å, 4 Zn at 3.12 Å and 4 Sr at 3.55 Å", "Zn": "4 Ge at 2.67 Å, 4 Mg at 3.12 Å and 4 Sr at 3.55 Å", "Ge": "1 Ge at 2.56 Å, 2 Mg at 2.67 Å, 2 Zn at 2.67 Å and 4 Sr at 3.38 Å"}, "lowest_mixture_of_other_formulas": [{"formula": "Sr2MgZn3Ge4", "space_group": "P-4m2", "share_of_atoms": 0.4, "formation_energy_eV_per_atom": -0.453, "structure_is_from": "Alexandria"}, {"formula": "Sr3Zn2Ge4", "space_group": "C2/m", "share_of_atoms": 0.36, "formation_energy_eV_per_atom": -0.615, "structure_is_from": "Alexandria"}, {"formula": "Mg2Ge", "space_group": "Fm-3m", "share_of_atoms": 0.24, "formation_energy_eV_per_atom": -0.351, "structure_is_from": "the Materials Project"}], "energy_above_that_mixture_meV_per_atom": 16}, "structure": {"cell": {"a": 4.418, "c": 11.109}, "sites": [["Sr", "2a", 0, 0, 0], ["Mg", "2c", 0, 0.5, 0.25], ["Zn", "2d", 0, 0.5, 0.75], ["Ge", "4e", 0, 0, 0.3846]], "relaxed_in": "r²SCAN", "before_relaxation": {"source": "a calculated one from the Alexandria database", "space_group": "I-4m2", "cell": {"a": 4.45, "c": 11.249}, "sites": [["Sr", "2a", 0, 0, 0], ["Mg", "2c", 0, 0.5, 0.25], ["Zn", "2d", 0, 0.5, 0.75], ["Ge", "4e", 0, 0, 0.3853]]}}, "notes_on_the_results": {"notes": ["The formation energy is relative to fcc Sr (ferromagnetic in r²SCAN, unlike the real metal; the moments lower that metal by about 8 meV per Sr atom), hcp Mg, hcp Zn and diamond Ge.", "No moments survive from a start with parallel spins.", "Its electrons could fill whole bands, but these overlap the next by at least 0.99 eV."]}, "run_times": {"relaxation_and_ground_state": ["The learned potential PET-MAD, first guess at the structure, which DFT may not use (5 atoms): 11 s on 4 vCPUs (AMD EPYC).", "r²SCAN single point, 4 runs (5 atoms): from 7 s (288 k-points, light settings) to 12 s (288 k-points, spin-polarised, light settings) on 4 vCPUs (AMD EPYC), summing to 39 s.", "r²SCAN relaxation (5 atoms, 400 k-points, 4 steps): 16 s on 4 vCPUs (AMD EPYC).", "r²SCAN single point with band energies (5 atoms, 400 k-points, bands at 184 k-points): 19 s on 4 vCPUs (AMD EPYC).", "Together these used 5.7 vCPU-minutes."]}}